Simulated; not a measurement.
{"material": "amorphous SiO₂/largely crystalline HfO₂ with an oxide layer of 50% Al and 50% Ho, at 10.9×10¹⁴ cations/cm²", "family": "thinner and thicker dipole layers between amorphous silica and largely crystalline hafnia", "design": {"dopant": "Al", "codopant": "Ho", "share": 50, "cations": 12}, "added_cations_1e14_per_cm2": {"Al": 5.44, "Ho": 5.44}, "method": "Learned potentials made this structure. NEP89 quenched the two films, and PET-MAD relaxed them, and then, with every mass set to 25 u, melted the middle of the stack at 5000 K, held it at 3200 K for 4.5 ps, cooled it to 1400 K in 9 ps and then to 100 K, and relaxed it. r²SCAN in our DFT code at 500 eV (PAW, Γ point, dipole correction) then relaxed it for up to 12 steps, towards 0.12 eV/Å. Atoms tagged 0 stayed where the potentials put them, and those tagged 2 moved as one body. The undoped stacks' and crystalline oxides' values were calculated beforehand in our DFT code, with the same PAW files. A threshold shift is the vacuum step of a blank, which is the same stack with a layer of HfO₂, less this stack's. The learned potential is poor for open 4f shells, so it melted Y in place of Ho, and only the DFT relaxation tells the two apart. There Ho is trivalent, with its 4f electrons held in the core, so their levels are left out of the gap. The blank's layer has as many cations as this one. What HSE06 adds to the blank is taken from a blank with eight. No cell was tested for whether bonds still join the silica to the hafnia.", "check_against_measurements": "At this dose the method failed its check. With La, Al and Y, mean shifts from the blank were 0.37 V off, where predicting no shift gives 0.29, though the three came out in the measured order. From the stack with no layer, which wasn't the check's zero, they were 0.20 V off. The measured values were interpolated or scaled from other doses, and the other elements and quantities are unchecked at this one. Measured with Al alone, in other stacks: +40 mV for each 10¹⁴/cm² (Suarez-Segovia et al., IEEE Electron Device Letters), and +0.12 V for 0.56 nm of its oxide (Zheng et al., IEEE Transactions on Electron Devices, 2022). No measured shift was compared for Ho.", "limits": "There is no silicon channel, gate metal or fixed charge, and the layer was put at the interface by hand. The potentials have no explicit long-range electrostatics. PET-MAD's energies favour large dipoles more than r²SCAN's do, so it probably exaggerates differences between layers. The slab's free faces can set its gap. The melt's height is fixed by an assumed volume for each oxide, which the added thickness mostly repeats.", "note": "This is one small glass. Its step scatters from glass to glass by 0.6 to 1.2 V, depending on the layer, so only the mean of many is a prediction. A state's shares are as our DFT code divides it among the atoms, and another division would give other shares.", "caution": "Some of these results are doubtful; see the notes after them.", "zero_of_the_shifts": "The blank only adds HfO₂ to HfO₂, which should shift nothing, yet its vacuum step lies 0.41 ± 0.05 V from that of the stack with no layer, for an unknown cause. So the zero of these shifts is unsure by about that much, and those from the blank were mostly more negative than the measured ones. This layer's mean shift is negative from the blank and positive from the stack with no layer, so the calculation doesn't show which way it moves a threshold.", "threshold_shift_of_all_cells_V": {"mean": -0.282, "standard_error": 0.087, "cells": 128, "mean_from_the_stack_with_no_layer": 0.128}, "r2SCAN": {"vacuum_step_hafnia_less_silica_eV": -1.716, "slab_gap_eV": 4.086, "highest_filled_state_shares": {"Si": 0.0, "O": 0.93, "Hf": 0.01, "Ho": 0.03, "Al": 0.02}, "lowest_empty_state_shares": {"Si": 0.0, "O": 0.4, "Hf": 0.6, "Ho": 0.0, "Al": 0.0}, "threshold_shift_V": 0.193, "largest_force_left_eV_per_angstrom": 0.133, "dopants": {"Al": {"effective_coordination_number": 3.98, "oxygen_bond_angstrom": 1.776, "share_of_its_oxygens_on_Si": 0.18, "share_of_its_oxygens_on_Hf": 0.53}, "Ho": {"effective_coordination_number": 5.03, "oxygen_bond_angstrom": 2.235, "share_of_its_oxygens_on_Si": 0.21, "share_of_its_oxygens_on_Hf": 0.62}}, "Si_O_Si_bridges": 44, "oxygens_on_one_Si": 8, "O_O_bonds": 0}, "structure_from_the_learned_potentials": {"cell_angstrom": [10.5, 10.5, 30.0], "elements": "Si O O O O O O O O O Si Si O Si O O O O O Si O O Si Si Si O O Si O O O O O Si Si Si Si O O O Si O Si O O Si O Si O O O O O O O Si Si O O Si O Si Si O O Si O O O O O Si Hf Hf O Hf Hf O O O Hf O Hf O O O O O O O O O O O Hf Hf O O O O O O O O O O O Hf O O O Hf O Hf Hf O Hf O O Hf O Hf Hf O O Hf O O Hf O O Hf Hf O Hf O O O Hf O Hf O O Hf O O O O Ho O O Ho O Al O Ho O Ho Al Al Al O Ho O O O O O O Ho O Al Al O", "tags": "010010000000111110100001100110100011110101010110101010110010011000011110111212122212222222211122112221121221121212111212122211122111212111121221111111111111111111111111111111", "positions_angstrom": [[1.001, 0.464, 6.364], [0.701, 9.212, 10.138], [0.733, 9.462, 5.737], [10.414, 1.648, 6.022], [3.1, 7.309, 10.649], [9.079, 9.995, 8.701], [3.467, 5.588, 7.576], [7.79, 6.24, 5.376], [2.524, 7.428, 5.75], [0.857, 7.606, 7.688], [3.625, 1.691, 6.827], [9.263, 5.832, 5.958], [9.898, 9.436, 12.554], [4.568, 7.885, 10.671], [6.444, 2.749, 12.303], [10.031, 5.674, 12.238], [6.622, 6.57, 14.158], [1.061, 4.887, 7.925], [2.601, 5.155, 12.444], [0.24, 6.236, 8.318], [2.949, 3.075, 7.314], [9.174, 3.035, 8.055], [0.988, 7.881, 6.086], [9.029, 5.747, 10.973], [2.648, 3.997, 11.314], [4.939, 6.402, 5.427], [7.831, 2.153, 5.998], [0.183, 2.088, 11.473], [10.254, 6.413, 9.901], [4.55, 7.909, 7.508], [4.862, 1.323, 10.662], [6.599, 3.22, 8.055], [0.977, 0.293, 7.969], [2.572, 4.368, 8.188], [7.834, 2.138, 11.724], [0.071, 10.371, 9.255], [6.777, 7.31, 12.694], [7.771, 9.159, 10.623], [10.41, 6.859, 5.366], [5.287, 7.726, 12.156], [3.802, 6.824, 6.543], [7.713, 2.215, 10.127], [9.294, 2.764, 6.432], [8.318, 4.67, 9.97], [5.089, 1.95, 6.16], [8.315, 9.614, 12.104], [2.99, 4.265, 9.755], [7.906, 3.385, 9.032], [9.305, 2.755, 12.096], [3.947, 0.714, 8.061], [1.998, 9.085, 12.825], [9.305, 6.053, 7.582], [10.373, 1.242, 10.15], [6.349, 5.993, 7.537], [1.124, 10.371, 14.7], [4.977, 1.978, 12.162], [7.565, 9.588, 9.031], [6.233, 4.165, 5.601], [1.348, 1.578, 17.18], [6.339, 5.727, 5.931], [6.504, 0.295, 8.806], [4.936, 0.334, 9.349], [0.789, 10.128, 13.125], [2.498, 0.951, 5.916], [7.126, 8.416, 8.012], [6.422, 2.822, 6.468], [9.533, 4.225, 5.706], [7.709, 6.506, 11.62], [5.616, 7.032, 9.77], [1.203, 3.291, 11.22], [4.602, 9.396, 10.028], [5.906, 7.376, 8.243], [1.59, 2.9, 20.552], [10.4, 5.505, 19.036], [9.468, 1.56, 15.489], [8.658, 7.096, 24.206], [5.171, 8.863, 20.364], [1.655, 8.351, 22.621], [5.142, 10.094, 18.826], [1.658, 0.376, 22.816], [3.407, 9.763, 23.105], [5.157, 8.351, 22.623], [8.695, 2.913, 16.585], [10.411, 5.947, 24.629], [3.407, 3.14, 24.576], [8.658, 5.624, 22.82], [10.408, 8.386, 24.578], [5.156, 3.1, 22.62], [6.904, 3.139, 24.575], [6.907, 8.389, 24.581], [3.409, 0.7, 24.63], [1.603, 4.06, 18.864], [3.261, 4.346, 21.029], [4.374, 7.513, 15.395], [3.408, 4.512, 23.105], [10.408, 9.761, 23.107], [1.404, 6.508, 20.026], [5.036, 4.593, 19.19], [10.408, 3.138, 24.574], [6.907, 0.699, 24.634], [1.658, 3.101, 22.62], [6.917, 9.643, 21.088], [3.838, 2.687, 17.255], [3.408, 5.949, 24.632], [3.377, 9.627, 21.065], [8.657, 8.351, 22.623], [5.16, 0.375, 22.815], [2.061, 3.623, 16.68], [8.877, 1.544, 18.274], [5.156, 5.626, 22.816], [1.665, 9.792, 18.979], [6.907, 9.762, 23.11], [8.704, 4.122, 18.598], [1.659, 7.096, 24.203], [5.196, 3.057, 20.476], [0.006, 6.854, 17.674], [8.571, 2.84, 20.22], [8.657, 0.375, 22.82], [3.726, 7.456, 19.766], [5.158, 1.847, 24.203], [6.548, 7.482, 19.822], [8.657, 1.847, 24.205], [5.157, 7.097, 24.205], [6.906, 5.95, 24.629], [6.433, 5.966, 16.663], [4.761, 2.132, 15.527], [6.749, 1.944, 19.92], [10.408, 0.699, 24.63], [1.659, 1.848, 24.203], [10.37, 9.256, 20.796], [3.395, 1.976, 20.056], [10.23, 0.04, 18.935], [6.906, 4.512, 23.105], [6.748, 8.971, 16.364], [10.409, 4.512, 23.104], [10.498, 1.639, 20.284], [6.66, 2.125, 16.401], [10.371, 4.182, 20.892], [8.381, 8.302, 20.505], [1.66, 5.626, 22.813], [1.842, 8.447, 20.455], [3.404, 8.39, 24.575], [8.657, 3.101, 22.621], [3.218, 5.571, 19.37], [2.815, 2.919, 14.882], [8.91, 6.477, 19.924], [4.732, 1.16, 13.536], [5.028, 4.207, 14.639], [3.3, 9.394, 14.733], [4.126, 0.308, 16.119], [0.903, 1.113, 12.526], [6.962, 5.613, 18.901], [3.806, 3.134, 12.115], [6.535, 5.025, 15.124], [7.024, 4.253, 20.92], [1.196, 7.576, 11.4], [10.065, 7.3, 15.016], [3.278, 0.684, 18.189], [0.332, 0.665, 16.036], [6.107, 7.51, 15.807], [2.941, 6.662, 16.028], [2.014, 8.144, 16.104], [6.976, 0.092, 17.672], [8.534, 9.485, 18.935], [10.331, 9.748, 16.975], [7.509, 8.683, 13.129], [7.883, 0.635, 12.293], [2.205, 5.376, 15.022], [8.135, 4.319, 15.151], [10.172, 5.351, 14.528], [3.03, 5.541, 17.375], [3.304, 4.379, 13.953], [0.242, 8.068, 16.423], [0.056, 4.011, 16.397]]}, "structure_after_r2SCAN": {"cell_angstrom": [10.5, 10.5, 30.0], "elements": "Si O O O O O O O O O Si Si O Si O O O O O Si O O Si Si Si O O Si O O O O O Si Si Si Si O O O Si O Si O O Si O Si O O O O O O O Si Si O O Si O Si Si O O Si O O O O O Si Hf Hf O Hf Hf O O O Hf O Hf O O O O O O O O O O O Hf Hf O O O O O O O O O O O Hf O O O Hf O Hf Hf O Hf O O Hf O Hf Hf O O Hf O O Hf O O Hf Hf O Hf O O O Hf O Hf O O Hf O O O O Ho O O Ho O Al O Ho O Ho Al Al Al O Ho O O O O O O Ho O Al Al O", "tags": "010010000000111110100001100110100011110101010110101010110010011000011110111212122212222222211122112221121221121212111212122211122111212111121221111111111111111111111111111111", "positions_angstrom": [[1.001, 0.464, 6.364], [0.663, 9.176, 10.145], [0.733, 9.462, 5.737], [10.414, 1.648, 6.022], [3.017, 7.353, 10.613], [9.079, 9.995, 8.701], [3.467, 5.588, 7.576], [7.79, 6.24, 5.376], [2.524, 7.428, 5.75], [0.857, 7.606, 7.688], [3.625, 1.691, 6.827], [9.263, 5.832, 5.958], [9.786, 9.705, 12.433], [4.481, 7.936, 10.609], [6.32, 2.856, 12.238], [9.891, 5.579, 12.218], [6.41, 6.565, 13.969], [1.061, 4.887, 7.925], [2.428, 5.233, 12.265], [0.24, 6.236, 8.318], [2.949, 3.075, 7.314], [9.174, 3.035, 8.055], [0.988, 7.881, 6.086], [8.968, 5.76, 10.929], [2.514, 4.026, 11.202], [4.939, 6.402, 5.427], [7.831, 2.153, 5.998], [0.106, 2.128, 11.394], [10.241, 6.409, 9.902], [4.55, 7.909, 7.508], [4.811, 1.402, 10.582], [6.599, 3.22, 8.055], [0.977, 0.293, 7.969], [2.572, 4.368, 8.188], [7.714, 2.164, 11.723], [0.069, 10.345, 9.252], [6.702, 7.375, 12.567], [7.706, 9.183, 10.618], [10.41, 6.859, 5.366], [5.221, 7.86, 12.083], [3.802, 6.824, 6.543], [7.678, 2.225, 10.124], [9.294, 2.764, 6.432], [8.268, 4.69, 9.932], [5.089, 1.95, 6.16], [8.194, 9.7, 12.089], [3.034, 4.26, 9.714], [7.906, 3.385, 9.032], [9.222, 2.691, 12.092], [3.947, 0.714, 8.061], [1.934, 9.184, 12.672], [9.305, 6.053, 7.582], [10.322, 1.225, 10.112], [6.349, 5.993, 7.537], [0.984, 10.388, 14.559], [4.862, 2.063, 12.064], [7.565, 9.588, 9.031], [6.233, 4.165, 5.601], [0.9, 1.547, 16.919], [6.339, 5.727, 5.931], [6.504, 0.295, 8.806], [4.934, 0.359, 9.324], [0.734, 10.238, 12.959], [2.498, 0.951, 5.916], [7.126, 8.416, 8.012], [6.422, 2.822, 6.468], [9.533, 4.225, 5.706], [7.646, 6.566, 11.515], [5.545, 7.047, 9.756], [1.052, 3.372, 11.022], [4.547, 9.441, 9.995], [5.906, 7.376, 8.243], [0.984, 2.788, 20.118], [9.859, 5.367, 18.26], [9.179, 1.606, 15.097], [8.058, 6.972, 23.74], [4.599, 8.721, 19.976], [1.054, 8.227, 22.156], [4.589, 9.954, 18.45], [1.057, 0.252, 22.35], [2.806, 9.639, 22.64], [4.556, 8.227, 22.158], [8.259, 2.833, 16.239], [9.81, 5.823, 24.164], [2.806, 3.016, 24.111], [8.057, 5.5, 22.354], [9.807, 8.262, 24.112], [4.555, 2.976, 22.154], [6.303, 3.015, 24.11], [6.306, 8.265, 24.115], [2.808, 0.576, 24.164], [1.1, 3.992, 18.486], [2.658, 4.226, 20.604], [3.977, 7.318, 15.045], [2.807, 4.387, 22.639], [9.807, 9.637, 22.642], [0.761, 6.482, 19.301], [4.474, 4.522, 18.826], [9.807, 3.014, 24.109], [6.306, 0.575, 24.169], [1.057, 2.977, 22.154], [6.354, 9.532, 20.625], [3.388, 2.613, 17.055], [2.807, 5.825, 24.167], [2.792, 9.537, 20.603], [8.056, 8.227, 22.158], [4.559, 0.251, 22.35], [1.648, 3.514, 16.411], [8.36, 1.427, 17.871], [4.556, 5.501, 22.351], [1.092, 9.685, 18.563], [6.306, 9.638, 22.644], [8.124, 3.998, 18.17], [1.058, 6.972, 23.738], [4.605, 2.936, 20.008], [-0.548, 6.651, 16.756], [8.023, 2.745, 19.81], [8.056, 0.251, 22.355], [3.132, 7.325, 19.473], [4.557, 1.722, 23.738], [5.974, 7.296, 19.509], [8.056, 1.723, 23.739], [4.556, 6.972, 23.74], [6.305, 5.826, 24.164], [6.033, 5.928, 16.391], [4.372, 2.126, 15.303], [6.161, 1.852, 19.406], [9.807, 0.575, 24.165], [1.058, 1.724, 23.738], [9.774, 9.135, 20.351], [2.808, 1.853, 19.691], [9.651, -0.087, 18.541], [6.305, 4.388, 22.639], [6.123, 8.991, 15.982], [9.808, 4.388, 22.639], [9.913, 1.505, 19.896], [6.264, 2.101, 16.096], [9.767, 4.06, 20.412], [7.807, 8.154, 20.024], [1.059, 5.502, 22.348], [1.258, 8.33, 20.001], [2.803, 8.266, 24.11], [8.056, 2.976, 22.156], [2.648, 5.473, 19.003], [2.466, 2.906, 14.63], [8.411, 6.447, 19.175], [4.572, 1.207, 13.399], [4.674, 4.217, 14.458], [3.116, 9.314, 14.578], [3.785, 0.307, 15.916], [0.965, 1.236, 12.425], [6.421, 5.471, 18.539], [3.626, 3.165, 12.05], [6.205, 5.0, 14.854], [6.467, 4.121, 20.484], [1.139, 7.542, 11.447], [10.126, 7.562, 14.283], [2.76, 0.559, 17.89], [-0.047, 0.654, 15.723], [5.689, 7.437, 15.513], [2.519, 6.591, 15.735], [1.752, 8.148, 15.959], [6.383, 0.07, 17.347], [7.943, 9.373, 18.474], [9.858, 9.705, 16.555], [7.49, 8.679, 13.103], [7.591, 0.666, 12.288], [1.722, 5.331, 14.743], [7.801, 4.323, 14.9], [9.863, 5.523, 14.465], [2.614, 5.424, 17.021], [2.985, 4.393, 13.768], [-0.048, 8.138, 15.892], [-0.389, 4.036, 16.338]]}, "notes_on_the_results": {"known_limit": "Where our DFT code holds a lanthanide's 4f shell in the core, it uses pslibrary's PAW files with an added f projector. That projector was set by agreement with VASP, so a repeat in VASP isn't wholly independent. "}, "run_times": ["melt and quench of 2 cells with the learned potential PET-MAD, 64 runs (174 atoms): 2,247 to 5,195 s each on 4 vCPUs (AMD EPYC, Intel Xeon).", "r²SCAN relaxation in our DFT code, 128 runs (174 atoms): 154 to 872 s each on 16 vCPUs (AMD EPYC, Intel Xeon).", "HSE06 single point in our DFT code, 4 runs (174 atoms): 819 to 1,365 s each on 16 vCPUs (AMD EPYC, Intel Xeon)."]}